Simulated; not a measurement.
{"formula": "Mo2C", "space_group": "P-31m", "property": "pair of antisites", "of": {"defect": "C and Mo on each other's sites", "ends_as": "another defect, in which an exchanged atom lies far from the site that it was given", "charge": 0}, "method": {"name": "r²SCAN supercell, relaxed in a fixed cell", "program": "dft", "known_error": "It wasn't checked against measurement; in seven tests a larger cell changed it by up to 0.34 eV, and may change it by more where the two atoms aren't neighbours or leave their sites."}, "notes": ["Two nearby atoms of unlike elements, from among C and Mo, were exchanged in a supercell of 72 atoms that repeats every 9.5 Å, and all atoms were relaxed in the fixed cell.", "An element's sites are numbered in the order in which the structure lists them."], "caution": "Some of these results are doubtful; see the notes after them.", "structure": {"cell": {"a": 5.214, "c": 4.756}, "sites": [["Mo", "6k", 0.3333, 0, 0.2485], ["C", "1a", 0, 0, 0], ["C", "2d", "1/3", "2/3", 0.5]], "relaxed_in": "r²SCAN", "starting_structure": "a calculated one from the Open Quantum Materials Database"}, "values": {"energy_to_exchange_two_nearby_atoms_eV": 8.87}, "ground_state": {"method": "r²SCAN", "program": "dft", "energy_above_hull_meV_per_atom": 19, "magnetic_order": "none"}, "notes_on_the_results": {"notes": ["The cheapest pair that stays exchanged is C2–Mo (3.96 Å), whose exchange takes 8.87 eV.", "The exchanged Mo ends 1.4 Å and the exchanged C ends 1.6 Å from the site that it was given, so the energy is that of what the swap turns into, and not of a plain pair of antisites. The distances that shorten by 0.4 Å or more, to under 3.6 Å, are 1 Mo–Mo from 2.93 to 2.34 Å, 2 Mo–Mo from 3.01 to 2.52 Å, 1 Mo–Mo from 4.20 to 2.70 Å, 4 C–Mo from 2.97 to 2.19 Å, 1 Mo–Mo from 3.68 to 2.94 Å, 1 C–C from 2.11 to 1.47 Å and 19 more, which may include new bonds. Besides, 1 C and 3 Mo move by 0.8 to 1.7 Å.", "A learned potential (PET-OMat) gave DFT its first guesses. It also pushed the atoms around this pair to look for other minima, and the lowest that it reached in that way led DFT to the form that counts. Also relaxed: C1–Mo (3.97 Å), 0.41 eV higher; C2–Mo (3.96 Å) from its first guess, 0.54 eV higher; C1–Mo (3.67 Å), 0.59 eV higher. That comparison is only on the relaxation's coarser k-points. C2–Mo (2.11 Å) and C1–Mo (2.10 Å) don't count, since on relaxing one of the two atoms goes back to its own site. A further pair was relaxed only with that potential, which can't rule out C2–Mo (3.68 Å).", "The remaining notes are on the crystal's structure and ground state.", "The crystal lies 19 meV per atom above another structure of this formula, one from the Materials Project in space group Pbcn."]}, "run_times": {"this_property": ["The learned potential PET-OMat, relaxations of a supercell with an antisite pair, 2 runs (72 atoms): 28 s (2 defect positions) and 68 s (4 defect positions) on 16 vCPUs (Intel Xeon).", "r²SCAN relaxation in a fixed cell, 8 runs (72 atoms, 3×3×3 k-mesh): from 1.9 min (5 steps) to 7.4 min (16 steps) on 16 vCPUs (AMD EPYC), summing to 29 min.", "r²SCAN single point, 15 runs (72 atoms): from 2.0 min (3×3×3 k-mesh, spin-polarised) to 6.1 min (192 k-points) on 16 vCPUs (AMD EPYC), summing to 41 min.", "r²SCAN single point (9 atoms, 1,536 k-points): 3 s on one H100 GPU.", "r²SCAN single point (9 atoms, 6×6×6 k-mesh): 7 s on 4 vCPUs (Intel Xeon Platinum 8488C).", "Together these used 19 vCPU-hours and 3 s of an H100.", "Its runs, timed or not, include those on the perfect crystal."]}}